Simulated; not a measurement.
{"property": "core-level binding energies and their shifts (XPS)", "surface": "AlN(0001), with NH₂ on three in four of the top Al atoms and NH₃ on the rest", "species": "AlEt3 (triethylaluminium), adsorbed whole. Its Al is bonded to 1 N of the surface.", "structure_from": "r²SCAN+rVV10 in our DFT code relaxed it, after a search with a learned potential. It's the lowest structure found in which the adsorbate stays whole, and its reactions, which may lead lower, weren't searched for. In that functional it lies at -1.26 eV from the clean slab and the free adsorbate.", "series": ["Core levels after adsorption of compounds of Al on AlN(0001), with NH₂ on three in four of the top Al atoms and NH₃ on the rest, changing the ligands", "Core levels after adsorption of AlEt3 on NHx-ended nitrides, changing the nitride"], "slab": "The slab was cut from the bulk crystal, with 4 bilayers, and H on three in four of the back's N atoms, which fills its bands. The lowest 2 bilayers and those H are held. The best arrangements from annealing with the learned potential PET-MAD-S were at most 0.01 eV lower in DFT. Here its cell has 60 N, 49 Al, 51 H and 6 C in all, on 1.00 nm², which makes 1.00 of the added species per nm². The slab is undoped, so the field of the crystal's spontaneous polarisation isn't screened by carriers. Its lowest empty level lies at its back, which narrows its gap and can take an adsorbate's electron.", "definition": "A binding energy is the energy that takes one electron out of that atom's core shell, with the other electrons relaxed and the nuclei held, as in the main line of an X-ray photoelectron spectrum (XPS). It counts from the clean face's vacuum level, with the substrate's own lines held where they are on the clean face, as spectra are aligned in practice. A measured spectrum counts from the sample's Fermi level, and so lies several eV lower, so it's the distances between the lines here, the substrate's included, that compare with one. A shift is this line less the other, so that a positive one is a higher binding energy. Its initial-state part is the change in the depth of the shell's Kohn–Sham level without a hole, and its final-state part is the rest, which is negative where the hole is better screened. Satellites, multiplets and vibrations are left out.", "method": "Plane-wave PAW DFT in VASP 6.6.1, in r²SCAN, HSE06 and PBEsol, all on that one structure, with a cutoff of 450 eV, real-space projectors, Gaussian smearing of 0.05 eV, the Γ point, and the Coulomb kernel cut off across the vacuum. The PAW files are N_GW, Al_GW, H and C. Each energy is the difference of two self-consistent total energies, with and without the hole (ΔSCF). The hole is spherical and has no spin, and the rest of the core is frozen. The runs have no spin. The electron leaves the slab. Our own classical correction turns the thin slab, with a hole in every cell, into a thick solid with one hole. It treats the hole as a charge in a layered dielectric (after Komsa and Pasquarello, Phys. Rev. Lett. 110, 095505, 2013), whose permittivity is the slab's own answer to a field in r²SCAN. With a hole the bands' fillings are held, with few or no empty bands, so VASP's warnings of too few bands and of their order are expected. The energy is minimised until a step gains under 3 meV, or for at most 16 steps (twice, if those still gain over 30), in PBEsol from the ground state's orbitals, and then in each other functional from the last one's. That aims at the state which grows out of the ground state, though where the hole pulls an empty level down, electrons can drift into it. Charges are Bader's, from critic2, and count the hole's own. They're only a rough guide to a shift, since a hole makes its atom's basin swell, and the border between two atoms of one element moves easily. So a species' gain of Bader electrons overstates what the hole draws from the slab, most of all where its atom is bonded to the surface. A bond here is a distance within about 0.4 Å of the sum of two covalent radii.", "scale": "The calculation gives only differences, so each functional is made to match one measured line of each element, which no shift depends on: Al 2p3/2 at 72.7 eV from the Fermi level in aluminium (as given by Preobrajenski et al., 2021), with HSE06 made to match r²SCAN on AlCl3 gas instead; C 1s at 290.84 eV in CH4 gas (as given by Wang and Chong, 2025); N 1s at 405.52 eV in NH3 gas (as given by Jana and Herbert, 2023). ", "known_errors": "Our lab check was on OH, water and small molecules on oxides, half of them on TiO₂. r²SCAN missed 14 measured shifts between two lines of one element in one sample by 0.30 eV on average, or 11% of their mean size (HSE06 by 0.31 eV and PBEsol by 0.29 eV), and by 1.1 at most, and had the right sign in 14 of the 14 of 0.2 eV or more. It missed 4 distances between lines of unlike elements by 0.34 eV on average, or 0.16% (HSE06 by 0.26 eV and PBEsol by 0.53 eV), and by 0.5 at most. That met our own marks. It had no case like this one, with such a species on this sort of substrate, so these values' errors may be larger. The scale of Al is set in a metallic crystal, and carries over to other materials less well. On such scales r²SCAN's binding energies of gases were off from measurements by -0.1 to +0.1 eV for Sn, -1.2 to -0.3 eV for Ti, -1.1 to -0.3 eV for Cr, +0.3 to +0.4 eV for Fe and +0.2 to +0.9 eV for Co (at most 0.3%), and no other element was tested. A distance between such a line and another element's has that error too, and shifts between like compounds should be surer. On the molecules by which we chose the PAW files, r²SCAN's shifts differed on average from those of all-electron PySCF, whose whole core relaxes, by 0.15 eV for Al (6%; 6 molecules; 0.09 eV in the final-state part alone), 0.05 eV for C (1%; 10 molecules; 0.03 eV in the final-state part alone) and 0.04 eV for N (1%; 8 molecules; 0.02 eV in the final-state part alone). In tests on a few insulators and semiconductors, a line moved by 0.03 eV on average and 0.16 at most with the holes twice as far apart, at the same coverage (21 holes, in PBEsol); by 0.03 eV on average and 0.10 at most with a thicker slab (9 holes, in PBEsol); by 0.01 eV on average and 0.08 at most with a finer k-mesh (15 holes, in PBEsol); by 0.03 eV on average and 0.13 at most with a cutoff of 600 eV and exact projectors (9 holes, in r²SCAN). Between our thin slabs of one compound, the distance of the substrate's own lines from each other varies by up to about 0.4 eV (0.7 in SrTiO₃). No shift of a surface species from a free molecule was checked against measurements, and such a one also has the error of the face's vacuum level. The lines are for this coverage, and include the field of the species in the other cells. In three PBEsol tests outside metals, a quarter of the coverage moved a line by 0.14 to 0.37 eV, or 14 to 27% of the species' change to the vacuum level. A line also depends on its structure: bonds 0.02 Å shorter moved one molecule's Hf 4f by 0.22 eV.", "substrate": {"about": "Its own lines are of a hole on one atom near the clean slab's middle, which is only 6 Å under its outermost atoms, moved by their initial-state shifts to the mean of that element's atoms there.", "doubt": "This polar slab has a field of its own, which tilted the inner levels by about 0.38 eV a bilayer in a PBEsol test of one ending. That lowers the top's lines against the substrate's own by roughly 0.55 eV, which isn't taken out, and can be most of a shift.", "binding_energy_eV": {"Al 2p3/2": {"r²SCAN": 77.44, "HSE06": 77.35, "PBEsol": 77.28}, "N 1s": {"r²SCAN": 400.7, "HSE06": 400.76, "PBEsol": 400.84}}, "standard_deviation_of_those_atoms'_levels_in_r²SCAN_eV": {"Al": 0.2, "N": 0.01}, "electronic_permittivity_in_the_slab's_middle_in_r²SCAN": 4.3, "change_of_the_vacuum_level_from_the_clean_face's_in_r²SCAN_eV": 1.13}, "lines": [{"line": "Al 2p3/2", "atom": "Al1", "which_is": "Al in AlEt3, bonded to 3 C, and to N of the surface", "atoms_like_it_with_itself": 1, "bond_lengths_ang": {"C": [2.0, 2.0, 2.01], "surface N": [2.11]}, "height_over_the_clean_face's_outermost_heavy_atom_ang": 2.2, "binding_energy_eV": {"r²SCAN": 76.12, "HSE06": 76.06, "PBEsol": 76.06}, "shifts": [{"from": "the substrate's own line", "eV": {"r²SCAN": -1.32, "HSE06": -1.29, "PBEsol": -1.22}, "initial-state_part_in_r²SCAN_eV": -1.6, "final-state_part_in_r²SCAN_eV": 0.28}, {"from": "free AlEt3's Al bonded to 3 C", "eV": {"r²SCAN": -2.78, "HSE06": -2.81, "PBEsol": -2.81}, "initial-state_part_in_r²SCAN_eV": -1.51, "final-state_part_in_r²SCAN_eV": -1.27}], "in_r²SCAN": {"bader_charge_without_and_with_the_hole_e": [2.28, 2.26], "species'_gain_of_bader_electrons_with_the_hole": 0.22, "correction_for_the_hole's_images_already_included_eV": 3.83}}, {"line": "C 1s", "atom": "C2", "which_is": "C in AlEt3, bonded to 2 H, C and Al", "atoms_like_it_with_itself": 3, "bond_lengths_ang": {"H": [1.1, 1.1], "C": [1.53], "Al": [2.0]}, "height_over_the_clean_face's_outermost_heavy_atom_ang": 2.9, "binding_energy_eV": {"r²SCAN": 287.05, "HSE06": 287.08, "PBEsol": 287.19}, "shifts": [{"from": "free AlEt3's C bonded to 2 H, C and Al", "eV": {"r²SCAN": -2.31, "HSE06": -2.32, "PBEsol": -2.29}, "initial-state_part_in_r²SCAN_eV": -1.27, "final-state_part_in_r²SCAN_eV": -1.04}], "in_r²SCAN": {"bader_charge_without_and_with_the_hole_e": [-0.62, -1.29], "species'_gain_of_bader_electrons_with_the_hole": 0.1, "range_of_the_like_atoms'_initial-state_shifts_from_this_one_eV": [-0.06, 0.13], "correction_for_the_hole's_images_already_included_eV": 3.9}}, {"line": "C 1s", "atom": "C3", "which_is": "C in AlEt3, bonded to 3 H and C", "atoms_like_it_with_itself": 3, "bond_lengths_ang": {"H": [1.09, 1.09, 1.1], "C": [1.53]}, "height_over_the_clean_face's_outermost_heavy_atom_ang": 3.1, "binding_energy_eV": {"r²SCAN": 288.21, "HSE06": 288.22, "PBEsol": 288.24}, "shifts": [{"from": "free AlEt3's C bonded to 3 H and C", "eV": {"r²SCAN": -2.13, "HSE06": -2.13, "PBEsol": -2.13}, "initial-state_part_in_r²SCAN_eV": -1.08, "final-state_part_in_r²SCAN_eV": -1.05}], "in_r²SCAN": {"bader_charge_without_and_with_the_hole_e": [0.04, -1.07], "species'_gain_of_bader_electrons_with_the_hole": 0.08, "range_of_the_like_atoms'_initial-state_shifts_from_this_one_eV": [-0.03, 0.12], "correction_for_the_hole's_images_already_included_eV": 3.93}}, {"line": "N 1s", "atom": "N4", "which_is": "surface N bonded to 2 H and Al, and to Al of the species", "atoms_like_it_with_itself": 1, "bond_lengths_ang": {"H": [1.03, 1.04], "Al": [1.96], "species Al": [2.11]}, "hydrogen_bonds": ["accepted from N, 2.22 Å from the H", "donated to N, 1.88 Å from the H", "donated to N, 2.06 Å from the H"], "height_over_the_clean_face's_outermost_heavy_atom_ang": 0.1, "binding_energy_eV": {"r²SCAN": 401.92, "HSE06": 401.93, "PBEsol": 401.9}, "shifts": [{"from": "the substrate's own line", "eV": {"r²SCAN": 1.22, "HSE06": 1.17, "PBEsol": 1.06}, "initial-state_part_in_r²SCAN_eV": 0.63, "final-state_part_in_r²SCAN_eV": 0.59}], "in_r²SCAN": {"bader_charge_without_and_with_the_hole_e": [-1.76, -1.52], "correction_for_the_hole's_images_already_included_eV": 3.54}}], "agreement_of_the_functionals": {"shifts_whose_sign_they_agree_on": 5, "shifts_whose_sign_they_disagree_on": 0, "their_mean_span": "0.06 eV, or 3% of the shifts' mean size"}, "clean_face's_top_atoms'_binding_energies_in_r²SCAN_eV": ["N bonded to 2 H and Al, 0.0 Å deep: 401.50", "Al bonded to 4 N, 1.8 Å deep: 77.08", "N bonded to 3 H and Al, 0.0 Å deep: 403.39", "N bonded to 4 Al, 2.5 Å deep: 400.50"], "structure": {"about": "In Å, with z along the outward normal. The atoms with lines are numbered, and the rest of the species and the slab's nearest atoms follow.", "cell_ang": [[10.752, 0.0, 0.0], [-5.376, 9.311, 0.0], [0.0, 0.0, 25.0]], "atoms": ["Al1 0.00 0.00 0.00", "C2 -1.71 -0.75 0.71", "C3 -1.87 -2.26 0.88", "N4 -0.02 0.27 -2.09", "C -1.03 2.68 0.97", "C 0.23 1.85 0.73", "H -0.82 3.67 1.40", "H -1.61 2.84 0.05", "H -1.71 2.17 1.66", "H 0.70 1.67 1.71", "H 0.99 2.45 0.20", "H -2.71 -2.53 1.53", "H -2.04 -2.78 -0.07", "H -0.97 -2.71 1.32", "H -2.64 -0.32 0.32", "H -1.64 -0.31 1.72", "C 2.85 -0.52 0.97", "C 1.50 -1.17 0.65", "H 3.37 -0.17 0.07", "H 2.71 0.36 1.60", "H 3.54 -1.19 1.49", "H 1.05 -1.49 1.60", "H 1.65 -2.12 0.12", "H -0.79 0.94 -2.00", "H 0.84 0.87 -2.05", "Al -0.02 0.15 -4.05", "H -2.82 -2.32 -1.92", "H 0.66 2.80 -1.82", "H -1.00 2.93 -1.95", "H 2.03 -1.02 -1.64", "H -2.19 -0.87 -1.68", "H 2.84 1.01 -1.67", "H -0.01 -1.94 -1.86", "H -0.99 -3.29 -1.96", "H 4.59 -0.22 -1.87", "H 2.74 -5.12 -1.59", "H -2.68 0.97 -1.69", "H 3.46 -1.78 -1.75", "H 2.59 2.64 -1.73", "H 2.62 -3.49 -1.79", "H -3.43 -4.24 -1.66", "H 0.69 -3.46 -1.89", "N 2.80 -1.22 -2.26", "N -2.63 1.82 -2.23", "H -3.44 2.35 -1.90", "N -2.86 -1.36 -2.25", "N -2.60 -4.39 -2.21"]}, "run_times": ["the ground state of a slab in VASP, in PBEsol and then r²SCAN and then HSE06, with its answer to a field (166 atoms): 1,075 s on 16 vCPUs (AMD EPYC).", "a core hole of a slab in VASP, in PBEsol and then r²SCAN and then HSE06, 4 runs (166 atoms): 455 to 645 s each on 16 vCPUs (AMD EPYC, Intel Xeon)."]}